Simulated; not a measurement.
{"what": "the Si 2p and O 1s XPS lines at a defect", "defect": "interstitial H", "place": "2.5 Å into the Si from interface 2, Si(111) under SiO₂", "stack": "SiO₂ on Si(111)", "series": ["XPS lines: interstitial H in a stack of SiO₂ on Si(111), by its depth at interface 2, Si(111) under SiO₂"], "model": "The clean cell has 273 atoms and is 11.5 × 13.3 Å in the plane. It repeats 18 Å of Si and 12 Å of amorphous SiO₂, with no vacuum. In the plane the Si has r²SCAN's lattice constant (a = 5.444 Å). The film is one small, fully bonded network of about 2.3 g/cm³, which stands in for the glass. The channel's atoms with one, two and three bonds to O number 10, 1 and 0 at interface 1, and 10, 0 and 0 at interface 2. The cell is one of 48 networks that were annealed by switching bonds under a model of springs, with six H atoms on chosen sorts of site. The learned potential PET-MAD relaxed the lowest, and r²SCAN chose among eight for a low energy, a clean gap, a small field in the channel and a usual density. The cell was aged until 47 anneals and pushes with PET-MAD proposed nothing that r²SCAN put 0.01 eV lower. r²SCAN then relaxed its atoms and its period. A real interface has many local structures, and this is only one.", "method": "XPS binding energies by ΔSCF in VASP 6.6.1, with plane waves to 420 eV and PAW potentials, in the screened hybrid HSE06, the meta-GGA r²SCAN and the GGA PBEsol, each self-consistent. A binding energy is the total energy with one core electron taken from one atom, less the ground state's, with the atoms held. The valence electrons relax about the hole. The hole is spherical and has no spin, and the other core electrons are frozen, so there are no multiplets, spin–orbit splittings, satellites or widths. The structures were relaxed beforehand in our DFT code's HSE06. The runs have the one k-point (¼, ¼, ¼). The electron leaves the cell, and the hole's periodic images are removed by this study's own solution of Komsa and Pasquarello's model, with the layers' calculated optical permittivities. That leaves a lone hole at its nearest interface, with the thick layer on each side going on for ever, and with any layer of under 8.5 Å between them as it is. No layer has free carriers. The defect has the lowest form that a search found near its site, from starts that were built by rule or proposed by learned potentials. It's named as it was built, and its bonds show what it became. Only a few of the added and near atoms have a hole. Most near ones were picked for a bond to an added atom or for the largest change of their potential in our DFT code, so they aren't typical. Each charge has the spin that a search for lower electronic states found in our DFT code, and keeps it with the hole. Of the charges that stayed at the defect, those given are up to three that HSE06 has lowest as the Fermi level crosses the gap of Si, with the one at its top, and the neutral one of a bare O vacancy. None under −4 was tried, and those over +4 only for some impurities and added protons. The defect's own images are removed by that model too, with static permittivities, and its cell is lined up with the clean stack at the far atoms. The PAW files are H, O and Si_GW. VASP's warning from BRMIX comes once, as a charged cell's run starts from neutral atoms' densities, and is harmless there. Where mixing didn't settle, a run went on by direct minimisation, and any error from FEXCP is that first try's.", "known_errors": "Against measurements, this study's HSE06 values (r²SCAN's at metals) were off on average by 0.32 eV (28.4%) in 55 shifts of atoms at interfaces or defects (with the right sign in 50 of the 51 of 0.3 eV or more), 0.33 eV (12.1%) in 16 shifts between layers (with the right sign in 16 of the 16 of 0.3 eV or more) and 0.42 eV (42% of a typical shift of 1 eV) in 38 lines counted from another element's or from a metal's Fermi level. Our marks are 25% with nine right signs in ten for each of the first two groups, and 0.5 eV for the third. By those, the first misses. Without GeO₂'s values, whose miss led us to change Ge's PAW file, the first group was 0.29 eV (26.6%) off, and the first misses. 49 more measured values have no calculated one. A measured peak's assignment to a bonding is itself often inferred, and some were measured on another shell, as Ga's and Ge's 3d. Of the shifts in the first two groups, Si's 36 were 0.20 eV (10.8%) off; O's 12 were 0.50 eV (32.1%) off. As a test of the frozen core, HSE06's shifts between gas molecules were set against all-electron ΔSCF in PySCF: Si 2p was, on average over 5 shifts, 0.26 eV (12%) too large; O 1s was, on average over 15 shifts, 0.02 eV (1%) off. In r²SCAN, a cell of twice the area moved six shifts in three clean stacks by up to 0.04 eV (4% of a shift of 1 eV), and a 4 × 4 mesh of k-points by up to 0.01. A shift between two layers includes this model's interface dipole. Its error can only be judged from the band offsets, which have the functional's own error too. In our DFT code's HSE06 its barrier for holes from Si into amorphous SiO₂, as a mean over its interfaces, is 0.90 eV (20%) under the median of 4 laboratories' measurements. Over this study's defects the size checks average 0.02, 0.03 and 0.07 eV at charges 0, ±1 and ±2 (about 9, 3 and 6% of the initial-state changes), though far-reaching forms have none. At ±3 and ±4, where few have one, the correction for the defect's images averages 0.4 eV (25%). No higher charge has one, so those are the least sure. ", "notes": ["No value is given where the hole pulls an empty level under the filled ones, and draws electrons into it, which sudden photoemission need not do. That is so in HSE06, r²SCAN and PBEsol for Si19 in charge +1 and Si31 in charge +1."], "conventions": "A shift is positive where the binding energy is higher, and counts from a layer's mean line in the clean stack: Si 2p from that of the Si and O 1s from that of the amorphous SiO₂. A mean line is that of the layer's regular inner atoms, with their mean initial state and the mean screening of up to three of them. A shift's initial-state part is that of the core's Kohn–Sham level in the ground state, and its final-state part is the rest, which comes from how the hole is screened. Each binding energy is calculated as a difference from the same line in a gas, and put on an absolute scale by the measured Si 2p at 107.3 eV in SiH₄ (as given in Ozaki, arXiv:1607.05544, 2016) and O 1s at 539.9 eV in H₂O (as given in Huang, J. Chem. Theory Comput., 20, 7990, 2024). A shift uses no measured value. The valence edge of Si is its bulk's, at the layer's middle in the clean stack, in each functional's own bands, and a crystal's includes spin–orbit coupling. Its distance from this cell's last filled level is our DFT code's, with r²SCAN's for PBEsol. A measurement from the Fermi level is higher by that level's height over the edge. An IAO charge is an atom's charge in our DFT code's intrinsic atomic orbitals, in HSE06, without the hole. Atoms keep their numbers in the clean stack. A depth counts from the plane that divides two layers, which an interface's own atoms can lie on either side of. Both interfaces are Si(111) under SiO₂. Added atoms follow the last. A change is an atom's binding energy with the defect, less its own in the clean stack. Places in Å count from the defect's centre, with z across the layers. A size check is what a cell of twice the area, relaxed again, would add to a line's initial-state part, going by the potential at that atom in our DFT code's HSE06. The values don't include it.", "mean_lines_of_the_clean_stack": [{"line": "Si 2p", "layer": "Si", "inner_atoms": 96, "of_which_a_hole_counts_in_the_mean": 1, "shift_eV": "the zero", "Si 2p binding energy from the valence edge of Si, eV": {"HSE06": 99.15, "r²SCAN": 99.3, "PBEsol": 99.62}, "standard_deviation_of_their_initial_state_shifts_in_PBEsol_eV": 0.06, "slope_of_the_layer's_initial_state_shifts_along_z_in_PBEsol_eV_per_nm": 0.0, "part of the line that is screening by the other layers, in the continuum model, eV": 0.03}, {"line": "Si 2p", "layer": "amorphous SiO₂", "inner_atoms": 20, "of_which_a_hole_counts_in_the_mean": 3, "shift_eV": {"HSE06": 3.85, "r²SCAN": 3.96, "PBEsol": 3.58}, "Si 2p binding energy from the valence edge of Si, eV": {"HSE06": 103.0, "r²SCAN": 103.26, "PBEsol": 103.21}, "standard_deviation_of_their_initial_state_shifts_in_PBEsol_eV": 0.15, "slope_of_the_layer's_initial_state_shifts_along_z_in_PBEsol_eV_per_nm": 0.16, "part of the line that is screening by the other layers, in the continuum model, eV": -0.21}, {"line": "O 1s", "layer": "amorphous SiO₂", "inner_atoms": 45, "of_which_a_hole_counts_in_the_mean": 3, "shift_eV": "the zero", "O 1s binding energy from the valence edge of Si, eV": {"HSE06": 532.16, "r²SCAN": 532.48, "PBEsol": 532.66}, "standard_deviation_of_their_initial_state_shifts_in_PBEsol_eV": 0.13, "slope_of_the_layer's_initial_state_shifts_along_z_in_PBEsol_eV_per_nm": 0.16, "part of the line that is screening by the other layers, in the continuum model, eV": -0.2}], "the_same_atoms_in_the_clean_stack": [{"atom": "Si19", "place": "1.4 Å into the Si from interface 2", "bonds_angstrom": {"Si9": 2.354, "Si4": 2.364, "Si1": 2.368, "Si31": 2.371}, "iao_charge": -0.11, "Si 2p shift, eV": {"HSE06": -0.12, "r²SCAN": -0.12, "PBEsol": -0.12}, "parts_of_PBEsol's_shift_eV": {"initial_state": -0.23, "final_state": 0.11}}, {"atom": "Si31", "place": "3.8 Å into the Si from interface 2", "bonds_angstrom": {"Si37": 2.357, "Si48": 2.361, "Si41": 2.364, "Si19": 2.371}, "iao_charge": 0.0, "Si 2p shift, eV": {"HSE06": 0.09, "r²SCAN": 0.09, "PBEsol": 0.09}, "parts_of_PBEsol's_shift_eV": {"initial_state": 0.05, "final_state": 0.04}}, {"atom": "O227", "place": "0.9 Å into the amorphous SiO₂ from interface 2", "bonds_angstrom": {"Si168": 1.614, "Si4": 1.645}, "bond_angles_degrees": [153], "iao_charge": -0.91, "O 1s shift, eV": {"HSE06": -1.0, "r²SCAN": -1.0, "PBEsol": -1.01}, "parts_of_PBEsol's_shift_eV": {"initial_state": 0.05, "final_state": -1.06}}], "with_the_defect": [{"charge": "+1", "net_spin_moment_mu_B": 0, "Fermi levels at which our DFT code's HSE06 has it lowest of the charges that stayed at the defect, in eV over the valence edge of Si where that layer comes nearest, in a gap of 1.13 eV": [0.0, 0.77], "place": "2.6 Å into the Si from interface 2", "new_bonds_angstrom": {"Si19–H274": 1.59, "Si31–H274": 1.63}, "broken_bonds_angstrom": {"Si19–Si31": 3.21}, "atoms_with_a_hole": [{"atom": "Si19", "which": "bonded to the added H", "place": "1.0 Å into the Si from interface 2", "bonds_angstrom": {"H274": 1.586, "Si9": 2.35, "Si4": 2.371, "Si1": 2.375}, "iao_charge": 0.13, "size_check_eV": 0.0}, {"atom": "Si31", "which": "bonded to the added H", "place": "4.2 Å into the Si from interface 2", "bonds_angstrom": {"H274": 1.635, "Si48": 2.338, "Si37": 2.34, "Si41": 2.341}, "iao_charge": 0.23, "size_check_eV": 0.01}, {"atom": "O227", "which": "4.3 Å from the defect's centre", "place": "1.0 Å into the amorphous SiO₂ from interface 2", "bonds_angstrom": {"Si168": 1.621, "Si4": 1.635}, "bond_angles_degrees": [148], "iao_charge": -0.91, "O 1s shift, eV": {"HSE06": -0.62, "r²SCAN": -0.66, "PBEsol": -0.69}, "parts_of_PBEsol's_shift_eV": {"initial_state": 0.41, "final_state": -1.1}, "change_eV": {"HSE06": 0.38, "r²SCAN": 0.34, "PBEsol": 0.31}, "parts_of_PBEsol's_change_eV": {"initial_state": 0.36, "final_state": -0.05}, "size_check_eV": 0.01}], "near_atoms_angstrom": {"H274": [0.0, 0.0, 0.0], "Si19": [0.07, -0.14, -1.58], "Si31": [0.06, -0.15, 1.63], "Si4": [-1.96, 1.01, -1.98], "Si1": [2.07, 1.12, -1.86], "Si37": [0.04, 2.14, 2.14], "Si41": [-1.92, -1.3, 2.08], "Si9": [0.07, -2.46, -1.91], "Si48": [2.05, -1.29, 2.1], "Si18": [2.03, 3.2, -0.82], "Si13": [-1.85, 3.21, -1.15], "Si25": [-1.87, 3.2, 1.23], "Si23": [-3.79, -0.17, -1.11], "Si35": [-3.79, -0.14, 1.25], "Si30": [2.03, 3.19, 1.47], "Si22": [3.91, -0.12, -1.08], "Si20": [-1.86, -3.51, -1.08], "O227": [-2.15, 1.11, -3.6]}, "PBEsol's initial-state changes of the near atoms' lines, with no hole, eV": {"Si19 2p": 1.04, "Si31 2p": 1.03, "Si4 2p": 0.43, "Si1 2p": 0.45, "Si37 2p": 0.42, "Si41 2p": 0.42, "Si9 2p": 0.47, "Si48 2p": 0.43, "Si18 2p": 0.36, "Si13 2p": 0.37, "Si25 2p": 0.35, "Si23 2p": 0.35, "Si35 2p": 0.35, "Si30 2p": 0.34, "Si22 2p": 0.35, "Si20 2p": 0.34}}, {"charge": "−1", "net_spin_moment_mu_B": 0, "Fermi levels at which our DFT code's HSE06 has it lowest of the charges that stayed at the defect, in eV over the valence edge of Si where that layer comes nearest, in a gap of 1.13 eV": [0.78, 1.13], "place": "3.0 Å into the Si from interface 2", "new_bonds_angstrom": {"Si31–H274": 1.71}, "atoms_with_a_hole": [{"atom": "Si19", "which": "2.6 Å from the defect's centre", "place": "1.3 Å into the Si from interface 2", "bonds_angstrom": {"Si9": 2.339, "Si1": 2.347, "Si31": 2.347, "Si4": 2.353}, "iao_charge": -0.1, "Si 2p shift, eV": {"HSE06": -0.72, "r²SCAN": -0.71, "PBEsol": -0.63}, "parts_of_PBEsol's_shift_eV": {"initial_state": -0.7, "final_state": 0.07}, "change_eV": {"HSE06": -0.61, "r²SCAN": -0.59, "PBEsol": -0.51}, "parts_of_PBEsol's_change_eV": {"initial_state": -0.47, "final_state": -0.04}, "size_check_eV": 0.02}, {"atom": "Si31", "which": "bonded to the added H", "place": "3.6 Å into the Si from interface 2", "bonds_angstrom": {"H274": 1.712, "Si37": 2.345, "Si19": 2.347, "Si41": 2.347, "Si48": 2.543}, "iao_charge": 0.08, "Si 2p shift, eV": {"HSE06": -0.4, "r²SCAN": -0.4, "PBEsol": -0.36}, "parts_of_PBEsol's_shift_eV": {"initial_state": -0.4, "final_state": 0.04}, "change_eV": {"HSE06": -0.49, "r²SCAN": -0.49, "PBEsol": -0.45}, "parts_of_PBEsol's_change_eV": {"initial_state": -0.45, "final_state": 0.0}, "size_check_eV": 0.01}, {"atom": "O227", "which": "4.0 Å from the defect's centre", "place": "0.9 Å into the amorphous SiO₂ from interface 2", "bonds_angstrom": {"Si168": 1.604, "Si4": 1.668}, "bond_angles_degrees": [151], "iao_charge": -0.92, "O 1s shift, eV": {"HSE06": -1.56, "r²SCAN": -1.54, "PBEsol": -1.5}, "parts_of_PBEsol's_shift_eV": {"initial_state": -0.41, "final_state": -1.09}, "change_eV": {"HSE06": -0.56, "r²SCAN": -0.54, "PBEsol": -0.49}, "parts_of_PBEsol's_change_eV": {"initial_state": -0.47, "final_state": -0.02}, "size_check_eV": 0.01}], "near_atoms_angstrom": {"H274": [0.0, 0.0, 0.0], "Si31": [1.38, -0.82, 0.6], "Si4": [-0.26, 0.13, -2.32], "Si25": [-0.25, 2.36, 0.78], "Si35": [-2.21, -1.01, 0.79], "Si19": [1.71, -0.99, -1.72], "Si37": [1.66, 1.27, 1.62], "Si41": [-0.3, -2.14, 1.57], "Si23": [-2.17, -1.01, -1.56], "Si13": [-0.25, 2.36, -1.59], "Si43": [-2.16, 1.22, 1.56], "O227": [-0.45, 0.24, -3.98], "Si48": [3.42, -2.01, 1.54], "Si1": [3.63, 0.24, -2.28], "Si9": [1.69, -3.25, -2.35], "Si2": [1.79, 3.32, -2.29], "Si32": [-0.26, -4.36, 0.8]}, "PBEsol's initial-state changes of the near atoms' lines, with no hole, eV": {"Si31 2p": -0.45, "Si4 2p": -0.45, "Si25 2p": -0.41, "Si35 2p": -0.42, "Si19 2p": -0.47, "Si37 2p": -0.47, "Si41 2p": -0.47, "Si23 2p": -0.35, "Si13 2p": -0.34, "Si43 2p": -0.31, "O227 1s": -0.47, "Si48 2p": -0.62, "Si1 2p": -0.31, "Si9 2p": -0.3, "Si2 2p": -0.29, "Si32 2p": -0.3}}], "agreement_of_the_functionals_on_the_changes": {"margin": 0.1, "all methods": {"on_each_atom's_sign": {"agree": 4, "disagree": 0}, "on_each_pair's_order": {"agree": 3, "disagree": 0, "too_close_to_tell": 3}}, "r²SCAN against HSE06": {"on_each_atom's_sign": {"agree": 4, "disagree": 0}, "on_each_pair's_order": {"agree": 3, "disagree": 0, "too_close_to_tell": 3}, "mean_difference": 0.0, "mean_absolute_difference_as_percent_of_the_mean_size": 3.9, "mean_absolute_difference_in_changes_between_atoms_as_percent_of_their_mean_size": 6.6}, "PBEsol against HSE06": {"on_each_atom's_sign": {"agree": 4, "disagree": 0}, "on_each_pair's_order": {"agree": 3, "disagree": 0, "too_close_to_tell": 3}, "mean_difference": 0.035, "mean_absolute_difference_as_percent_of_the_mean_size": 13.7, "mean_absolute_difference_in_changes_between_atoms_as_percent_of_their_mean_size": 17.8}}, "median minutes for one hole on 32 CPUs, with each functional starting from the last one's orbitals": {"PBEsol": 4.2, "r²SCAN": 5.2, "HSE06": 19.0}, "run_times": ["single points of the ground state in VASP, in PBEsol, then r²SCAN, then HSE06, 3 runs (273 to 274 atoms): 2,940 to 3,846 s each on 32 vCPUs (AMD EPYC, Intel Xeon).", "single points with a core hole in VASP, in PBEsol, then r²SCAN, then HSE06, 16 runs (273 to 274 atoms): 1,336 to 3,401 s each on 32 vCPUs (AMD EPYC, Intel Xeon)."]}